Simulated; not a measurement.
{"material": "amorphous Zr₀.₈La₀.₂O₁.₆₃N₀.₁₈ on GaN", "family": "amorphous insulators on GaN and silicon carbide", "design": {"channel": "GaN", "host": "Zr", "guest": "La", "share": 0.2, "nitrogen": 0.1}, "what": "one cell of amorphous Zr₀.₈La₀.₂O₁.₆₃N₀.₁₈", "formula": "La7Zr28N7O56", "method": "Quenched from the melt with the learned potential PET-MAD, which also gave the vibrations, and relaxed with its cell in r²SCAN (our DFT code). The gap with vibrations is from one snapshot, so its difference from the gap at rest is noisy. A gap is at Γ. It passes over one filled level for every 20 anions, and up to as many empty ones that are spread over fewer than ten atoms. The optical permittivity is from r²SCAN in VASP.", "check_against_measurements": {"summary": "Barriers for holes were compared with 18 photoemission values from three groups, mostly of simple oxides on GaN. A change of insulator within one group's values was 0.63 eV off, against 1.03 eV for predicting no change, but among the metal oxides alone it was hardly better than predicting no change. Barriers for electrons failed the same check (1.6 eV off, no better than no change), and oxynitrides, the interface's own dipole and the other properties are unchecked.", "properties": {"barrier for holes": {"bar": "missed, with an error in a change of 0.63 eV, where 0.5 was allowed and predicting no change gives 1.03", "least_change_taken_as_resolved": "0.65 eV"}}, "failed": {"barrier for electrons": "an error in a change of 1.63 eV, against a bar of 0.50 and 1.60 for predicting no change"}}, "known_limit": "Against 12 measured cases on GaN and SiC, ten of this method's conduction edges were within about 0.8 eV, as often high as low. MgO's was about 3 eV too low, and that of an oxide of Al and Ti 1.5 eV too high. So a change in the barrier for electrons between insulators was no better than predicting none.", "caveats": ["By our own rule, a cell is partly crystallised if its cations' strongest Bragg peak is over half a perfect crystal's. Glassy ones have 0.15 to 0.4 of it, and some lie between.", "The hybrid's gaps of these glasses can miss those of real films by about 2 eV either way. Silica's is 9.9 eV against a measured 8.9 (Afanas'ev and Stesmans, 2000), and MgO's barriers on GaN are 2.3 eV for holes and 0.1 for electrons, against a measured 1.2 and 2.8 (Supardan and colleagues, 2019)."], "quench_ps": 14.4, "partly_crystallised": false, "density_g_cm3": 5.542, "optical_permittivity_zz": 4.818, "gap_ev": {"r2scan": 3.608, "hse06": 4.539, "dielectric_dependent_pbe0": 4.931, "dielectric_dependent_pbe0_with_vibrations": 4.513}, "cations": {"La": {"anions_around": 7.0, "median_bond_angstrom": 2.503}, "Zr": {"anions_around": 6.286, "median_bond_angstrom": 2.129}}, "largest_force_left_ev_angstrom": 0.036, "structure_from_learned_potential": {"lattice_angstrom": [[11.077, 0.0, 0.0], [0.0, 11.077, 0.0], [0.0, 0.0, 11.077]], "sites_fractional": [["La", 0.9221, 0.4229, 0.3249], ["Zr", 0.7835, 0.6707, 0.2183], ["La", 0.9561, 0.5393, 0.997], ["Zr", 0.8827, 0.1947, 0.8918], ["Zr", 0.4289, 0.6753, 0.2176], ["O", 0.1343, 0.0494, 0.46], ["O", 0.4757, 0.4987, 0.5808], ["Zr", 0.5355, 0.1896, 0.8949], ["O", 0.3105, 0.7889, 0.8455], ["O", 0.0852, 0.5075, 0.7324], ["N", 0.3983, 0.8276, 0.1048], ["O", 0.7781, 0.503, 0.1194], ["O", 0.3983, 0.1438, 0.4994], ["Zr", 0.4651, 0.9644, 0.4206], ["O", 0.347, 0.86, 0.5573], ["O", 0.325, 0.0078, 0.3124], ["O", 0.6112, 0.6768, 0.1496], ["O", 0.6111, 0.3158, 0.1701], ["Zr", 0.9322, 0.9039, 0.0962], ["O", 0.9842, 0.069, 0.0156], ["Zr", 0.9972, 0.1946, 0.167], ["O", 0.3077, 0.6501, 0.3603], ["La", 0.6095, 0.863, 0.0338], ["O", 0.1666, 0.1223, 0.1882], ["Zr", 0.4231, 0.8963, 0.7374], ["O", 0.427, 0.0673, 0.8077], ["Zr", 0.938, 0.7896, 0.7509], ["Zr", 0.4187, 0.6678, 0.5066], ["O", 0.709, 0.1396, 0.8423], ["O", 0.6085, 0.3312, 0.4346], ["O", 0.5106, 0.2737, 0.7042], ["O", 0.9419, 0.4, 0.5499], ["N", 0.1003, 0.8261, 0.1593], ["O", 0.7416, 0.1309, 0.5834], ["N", 0.4502, 0.4942, 0.1334], ["Zr", 0.489, 0.3833, 0.2815], ["Zr", 0.1289, 0.4672, 0.5553], ["O", 0.7848, 0.577, 0.3914], ["O", 0.9276, 0.648, 0.5965], ["O", 0.0545, 0.2506, 0.3497], ["Zr", 0.6465, 0.5053, 0.5009], ["O", 0.3456, 0.4827, 0.8233], ["O", 0.0511, 0.3628, 0.1077], ["O", 0.5592, 0.0939, 0.0505], ["Zr", 0.569, 0.1902, 0.5472], ["Zr", 0.2377, 0.6296, 0.7719], ["Zr", 0.7158, 0.9946, 0.7164], ["Zr", 0.8853, 0.4872, 0.7017], ["O", 0.9634, 0.8937, 0.5536], ["N", 0.7745, 0.8273, 0.6671], ["Zr", 0.6958, 0.1468, 0.1892], ["O", 0.0956, 0.5199, 0.3849], ["O", 0.5909, 0.5979, 0.8894], ["O", 0.6378, 0.6936, 0.5377], ["O", 0.8593, 0.641, 0.8246], ["O", 0.4908, 0.7962, 0.3659], ["Zr", 0.521, 0.461, 0.7599], ["Zr", 0.1347, 0.6677, 0.2815], ["O", 0.0735, 0.1903, 0.836], ["N", 0.218, 0.3114, 0.5483], ["O", 0.1157, 0.7761, 0.7078], ["O", 0.3378, 0.289, 0.2682], ["O", 0.8351, 0.2115, 0.2921], ["O", 0.9678, 0.6073, 0.2072], ["La", 0.9207, 0.1027, 0.4591], ["Zr", 0.8206, 0.7521, 0.4977], ["Zr", 0.2339, 0.2059, 0.4009], ["O", 0.1587, 0.617, 0.9394], ["O", 0.5907, 0.0794, 0.3392], ["O", 0.9017, 0.0114, 0.7815], ["O", 0.5537, 0.9926, 0.5958], ["O", 0.9706, 0.0153, 0.2602], ["N", 0.5949, 0.8761, 0.8188], ["O", 0.1382, 0.81, 0.4013], ["O", 0.585, 0.3654, 0.9122], ["O", 0.2013, 0.0108, 0.7072], ["O", 0.2507, 0.6296, 0.144], ["Zr", 0.0901, 0.0094, 0.8604], ["La", 0.2697, 0.4305, 0.0347], ["La", 0.2735, 0.2157, 0.7306], ["Zr", 0.6475, 0.7055, 0.7363], ["O", 0.762, 0.9874, 0.1246], ["O", 0.4651, 0.7043, 0.6942], ["O", 0.5196, 0.552, 0.362], ["O", 0.2213, 0.9747, 0.9778], ["N", 0.6973, 0.4993, 0.6797], ["O", 0.823, 0.7606, 0.0627], ["Zr", 0.6121, 0.4925, 0.0437], ["La", 0.3508, 0.0799, 0.1029], ["O", 0.8256, 0.8111, 0.3259], ["Zr", 0.2363, 0.7871, 0.0228], ["O", 0.2558, 0.6046, 0.5883], ["Zr", 0.1433, 0.9559, 0.2836], ["Zr", 0.1506, 0.8908, 0.5679], ["O", 0.3609, 0.2477, 0.9565], ["O", 0.8297, 0.2265, 0.0605], ["O", 0.8865, 0.3738, 0.8494], ["O", 0.0064, 0.8474, 0.9213]]}, "structure_after_r2scan": {"lattice_angstrom": [[11.097, -0.104, -0.093], [-0.104, 10.883, 0.062], [-0.093, 0.062, 11.219]], "sites_fractional": [["La", 0.9136, 0.421, 0.3264], ["Zr", 0.7838, 0.672, 0.2217], ["La", 0.9515, 0.5494, 0.0008], ["Zr", 0.884, 0.1964, 0.8923], ["Zr", 0.4292, 0.6732, 0.2235], ["O", 0.1366, 0.0505, 0.4586], ["O", 0.4739, 0.4908, 0.5766], ["Zr", 0.5328, 0.1909, 0.8935], ["O", 0.314, 0.7867, 0.8463], ["O", 0.0805, 0.5078, 0.7305], ["N", 0.4017, 0.8269, 0.1064], ["O", 0.7756, 0.4997, 0.1264], ["O", 0.4103, 0.1571, 0.4832], ["Zr", 0.4704, 0.9686, 0.4174], ["O", 0.349, 0.8556, 0.5651], ["O", 0.3223, 0.0058, 0.3177], ["O", 0.612, 0.6777, 0.1552], ["O", 0.6069, 0.3085, 0.1673], ["Zr", 0.9353, 0.9027, 0.092], ["O", 0.9883, 0.0711, 0.0138], ["Zr", 0.0004, 0.1964, 0.1665], ["O", 0.3076, 0.6437, 0.3634], ["La", 0.6092, 0.8544, 0.0249], ["O", 0.1679, 0.1228, 0.1859], ["Zr", 0.426, 0.8938, 0.7389], ["O", 0.4239, 0.0669, 0.8009], ["Zr", 0.94, 0.7966, 0.7457], ["Zr", 0.4168, 0.6643, 0.5107], ["O", 0.7089, 0.1463, 0.8372], ["O", 0.6155, 0.3297, 0.4342], ["O", 0.5024, 0.28, 0.71], ["O", 0.9345, 0.396, 0.553], ["N", 0.1044, 0.826, 0.1584], ["O", 0.7456, 0.1373, 0.5795], ["N", 0.4506, 0.493, 0.1364], ["Zr", 0.4923, 0.3782, 0.2823], ["Zr", 0.1228, 0.465, 0.5565], ["O", 0.783, 0.5795, 0.3933], ["O", 0.9239, 0.6498, 0.5973], ["O", 0.0552, 0.2528, 0.3463], ["Zr", 0.6448, 0.5065, 0.5028], ["O", 0.336, 0.4718, 0.8217], ["O", 0.0529, 0.3672, 0.1053], ["O", 0.5616, 0.0854, 0.0405], ["Zr", 0.5677, 0.2018, 0.5611], ["Zr", 0.2337, 0.625, 0.7735], ["Zr", 0.7198, 0.0013, 0.7124], ["Zr", 0.8824, 0.4865, 0.7025], ["O", 0.9669, 0.8954, 0.5527], ["N", 0.7763, 0.8341, 0.6613], ["Zr", 0.6979, 0.1406, 0.179], ["O", 0.0906, 0.5177, 0.3887], ["O", 0.5965, 0.6074, 0.897], ["O", 0.6363, 0.6956, 0.5408], ["O", 0.8535, 0.6478, 0.8193], ["O", 0.4872, 0.7949, 0.3729], ["Zr", 0.5136, 0.4734, 0.761], ["Zr", 0.1363, 0.665, 0.2835], ["O", 0.0751, 0.1967, 0.8376], ["N", 0.2143, 0.3089, 0.5506], ["O", 0.1164, 0.7745, 0.7069], ["O", 0.3333, 0.2946, 0.2663], ["O", 0.8345, 0.2076, 0.2884], ["O", 0.9659, 0.6071, 0.2126], ["La", 0.9233, 0.1081, 0.4595], ["Zr", 0.8208, 0.756, 0.4964], ["Zr", 0.2354, 0.2097, 0.4021], ["O", 0.159, 0.6129, 0.9413], ["O", 0.5854, 0.0621, 0.3091], ["O", 0.903, 0.0136, 0.7827], ["O", 0.555, 0.0031, 0.5912], ["O", 0.9703, 0.014, 0.2555], ["N", 0.5987, 0.8766, 0.8102], ["O", 0.1372, 0.807, 0.4024], ["O", 0.578, 0.3715, 0.9119], ["O", 0.192, 0.0163, 0.7061], ["O", 0.2507, 0.6273, 0.1477], ["Zr", 0.0942, 0.0126, 0.8632], ["La", 0.2667, 0.4229, 0.0418], ["La", 0.2695, 0.2259, 0.7392], ["Zr", 0.6573, 0.7049, 0.7367], ["O", 0.7651, 0.981, 0.1122], ["O", 0.4679, 0.6826, 0.7036], ["O", 0.5204, 0.5493, 0.3624], ["O", 0.2268, 0.9756, 0.9781], ["N", 0.6928, 0.4991, 0.6818], ["O", 0.8297, 0.7518, 0.0623], ["Zr", 0.6102, 0.4933, 0.0468], ["La", 0.3599, 0.0748, 0.1132], ["O", 0.8244, 0.8154, 0.3259], ["Zr", 0.2396, 0.7852, 0.0232], ["O", 0.2537, 0.6011, 0.5915], ["Zr", 0.1406, 0.9565, 0.2848], ["Zr", 0.1542, 0.8909, 0.5685], ["O", 0.3634, 0.2407, 0.962], ["O", 0.8321, 0.2247, 0.0583], ["O", 0.8865, 0.3788, 0.853], ["O", 0.009, 0.8467, 0.919]]}, "run_times": ["r²SCAN and HSE06 on the channel's crystal in our DFT code (4 atoms): 11 s on 16 vCPUs (Intel Xeon).", "melt, quench and vibrations of the glass with PET-MAD, 6 runs (98 atoms): 2,996 to 3,980 s each on 4 vCPUs (AMD EPYC).", "r²SCAN relaxation of the glass in our DFT code, 6 runs (98 atoms): 224 to 874 s each on 16 vCPUs (Intel Xeon).", "levels of the glass in our DFT code, once with HSE06 and twice with dielectric-dependent PBE0, 6 runs (98 atoms): 295 to 595 s each on 16 vCPUs (Intel Xeon).", "melt and quench of the insulator on the channel with PET-MAD, 10 runs (275 atoms): 1,145 to 1,849 s each on 16 vCPUs (AMD EPYC).", "r²SCAN relaxation of the stack in our DFT code, 10 runs (365 atoms): 373 to 1,210 s each on 16 vCPUs (Intel Xeon)."]}